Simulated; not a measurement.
{"formula": "MgZrPtGa", "space_group": "F-43m", "property": "optical response and colour of a metal", "method": {"name": "r²SCAN", "program": "dft", "known_error": "In our tests on 21 metals, its reflectance near 633 nm missed the measured one by 4 percentage points in the median, but by 19 to 28 in copper, TiN and AuAl₂, and in an earlier test by 38 in VN."}, "notes": ["The spectrum is that of independent particles, without local fields or spin–orbit coupling. The free electrons' damping isn't calculated, but taken as 0.1 eV. The transitions between bands are smeared by 0.1 eV, and their lifetimes, which would smooth peaks and dips, are left out.", "A reflectance is a flat surface's at normal incidence, and the colour is that of its mirror reflection in daylight. They and ε are means over polarisations. The film is free-standing and has that mean ε, and the sunlight is AM1.5G. The sphere is far smaller than the wavelength, and a value for a range is a mean over photon energy. The dip is the lowest clear local minimum from 390 to 750 nm, and its place is only rough.", "The lowest plasmon is taken as the first energy at which ε₁ rises through zero with an ε₂ under 2, or under 5 if that zero is sharp. The strongest peak of energy loss can lie far higher. Over 8 eV ε₁ often grazes zero, so the plasmon can be many eV wide, and another zero could have counted. Its energy hasn't been tested against measurement."], "structure": {"cell": {"a": 6.553}, "sites": [["Mg", "4a", 0, 0, 0], ["Zr", "4b", 0.5, 0.5, 0.5], ["Pt", "4c", 0.25, 0.25, 0.25], ["Ga", "4d", 0.75, 0.75, 0.75]], "relaxed_in": "r²SCAN", "starting_structure": "a calculated one from the Alexandria database"}, "values": {"unscreened_plasma_energy_of_free_electrons_eV": 5.06, "lowest_plasmon_eV": 13.93, "interband_onset_eV": null, "reflectance_percent": {"450 nm": 42, "550 nm": 43, "633 nm": 48, "650 nm": 48}, "permittivity_at_633_nm": {"ε1": 0.94, "ε2": 15}, "dip_in_reflectance": {"wavelength_nm": 440, "reflectance_percent": 42}, "interband_ε2": {"0.5 eV": 6.7, "0.75 eV": 12, "1 eV": 34, "1.25 eV": 35, "1.5 eV": 21, "2 eV": 14, "3 eV": 15, "5 eV": 14}, "colour_CIELAB": {"L*": 72, "a*": 3, "b*": 2, "C*": 4}, "sunlight_absorbed_by_an_opaque_piece_percent": 45, "daylight_through_a_10_nm_film_percent": 32, "absorption_of_a_small_sphere_in_water_um2_per_um3": {"400 to 700 nm": 14, "700 to 1350 nm": 5.7}, "mean_interband_ε2_from_800_to_2500_nm": 24}, "ground_state": {"method": "r²SCAN", "program": "dft", "energy_above_hull_meV_per_atom": 117, "magnetic_order": "none"}, "notes_on_the_results": {"notes": ["The mean ε₁ first rises through zero at 0.80 eV, but with an ε₂ of 18 that is too damped to count as a plasmon. The lowest zero that is sharp, or has little loss, is the plasmon at 13.93 eV.", "Up to 8 eV, the mean ε₂ of the transitions between bands has local peaks of 48 at 1.1 eV, 20 at 3.3 eV and 15 at 5.0 eV. It is already over 1 at 0.3 eV, the lowest energy that is looked at, so no onset is given. A clear window, in which it stays under 1 just above the plasmon, is looked for only where the plasmon lies under 5 eV.", "Between 0.5 and 5 eV, a small sphere of it in water absorbs with its most prominent peak at 4.64 eV, where its cross-section for each volume is 49 μm² per μm³ and ε is −1.4 + 9.7i. The sphere's plasmon needs ε₁ near −3.5 and a small ε₂."]}, "run_times": {"this_property": ["r²SCAN single point with independent-particle optics (4 atoms, 1,024 k-points, 59 bands, k·p interpolation between the k-points): 36 s on 4 vCPUs (Intel Xeon)."]}}